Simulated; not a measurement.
{"fragment": "NH2NH", "formula": "H3N2", "covered_by": "O*, 12 in the cell, or 11.8 a nm²", "face": "Ru(0001)", "about": "Part of a network of reactions for the thermal atomic layer deposition of Ru on itself. The slab was cut from the crystal at rev-vdW-DF2's lattice (a = 2.711, c = 4.276 Å), and is 6.4 Å thick, with its lowest 50% of atoms held. In rev-vdW-DF2's tests of this slab with Cl, CO and an adatom, a finer k-mesh than the energies' moved an energy of adsorption by up to 0.01 eV (0.5%), a wider cell (where the site was the same) by 0.01 eV (0.6%), and more held layers by 0.07 eV (3.3%), where the percentages are of those energies' mean size.", "method": "Plane-wave PAW DFT in our DFT code. rev-vdW-DF2 made the structures and vibrations, from starts that learned potentials proposed, and r²SCAN+rVV10, optB88-vdW and RPBE are single points on those structures. optB88-vdW is close kin to rev-vdW-DF2, so their agreement shows little. RPBE has no dispersion, so it binds large fragments too weakly, to the slab and to each other. A star marks what is adsorbed. Energies are electronic, with no zero-point energy unless they say so. PET-MAD ran with D3 dispersion. The slab is Ru64, with its lowest 32 atoms held, in a cell of 1.02 nm² by 22.5 Å, with a dipole correction. Its k-mesh is 2×2 shifted for structures and 3×3 shifted for energies, which are extrapolated from a Gaussian smearing of 0.2 eV. Each energy had a search for lower electronic states. rev-vdW-DF2's also tested for a magnet, and the other methods have spin only where it found one. In a bond or a structure the slab's atoms are marked (s) and the layer's (l), and z is from the slab's highest atom under the layer alone. Atoms count as bonded within 1.22 times the sum of their covalent radii plus 0.1 Å, and hollows of different stacking aren't told apart. Wavenumbers are with the slab held still, so by the reduced mass the stretch of a bond to one of its atoms is too low, by up to about half where that atom is much the lighter. The layer is held still too, so the stretch of a heavy atom's bond to one of its light atoms can be several times too low. The layer's copies are spectators, and whatever the equation names is added to them. Every structure has that same count, which stay whole on the slab but are arranged anew, and its energy is taken against the layer alone, as its own search arranged it, which needn't be the lowest way. What is added can squeeze the spectators into the rest of a small cell, which can cost more than on a wide face at this coverage. Only a metal atom that is added, bare or in a complex, may bond to spectators, and not if one of its ligands is their like. Any other bond to one counts as another species, and so as another step. Whether such a layer would form, or last at a process's temperature, isn't tested here.", "the_layer_alone_in_rev-vdW-DF2": {"copies_by_their_bonds": {"O to 3 Ru": 12}}, "known_errors": ["Against 9 binding energies of H, O and small molecules on Ru, Rh and Ir, derived from measurements, the mean absolute error was 0.33 eV (29% of the mean size) in rev-vdW-DF2, 0.49 (43%) in r²SCAN+rVV10, 0.33 (29%) in optB88-vdW and 0.29 (25%) in RPBE. In rev-vdW-DF2, all of them were too strong. RPBE's error is mostly that of NH₃ and two alkanes, which it binds too weakly or not at all. In rev-vdW-DF2, 7 differences between them of over 0.2 eV (0.61 on average) were 25% off, and 100% had the right sign. So rev-vdW-DF2 missed our pass mark (0.2 eV and 25%, with differences under 50% off and 85% right in sign). Trends between faces are barely tested. No measured case had a halogen, a precursor or a large ligand, or was on Mo or a compound.", "That check is of clean faces. Among spectators only two values were checked, water's binding among O on Ru and CO's barrier to burning among O on Rh (with 0.44 of a layer, against the measured 0.5), and the mean absolute error was 0.18 eV (20% of the mean size) in rev-vdW-DF2, 0.33 (37%) in r²SCAN+rVV10, 0.18 (21%) in optB88-vdW and 0.27 (30%) in RPBE. These are too few for a pass.", "A lower arrangement may exist. A fragment that is no step's reactant has seldom had such a start.", "Of 161 random states and tops on covered faces, a search twice as long from another seed found one lower by over 0.1 eV for 29 (18%), by 1.12 eV at most, and only a higher one for 25. It found one for 1 of the 2 that had none.", "In 14 random cases with no spin in the narrower cells, VASP's r²SCAN+rVV10 gave the saddles' heights over their two ends within 0.008 eV of this program's on average (1.0% of their mean size), and 0.04 eV at worst."], "search": "The learned potential PET-MAD relaxed 56 starts, and then 32 changes to the lowest. Another learned potential relaxed the lowest again. DFT relaxed 4 of the proposed structures.", "reaction": "2 NH3(g) → NH2NH* + 1.5 H2(g)", "its_energy_eV": {"covered": {"rev-vdW-DF2": 0.69, "r²SCAN+rVV10": 0.58, "optB88-vdW": 0.7, "RPBE": 1.85, "range": "1.27 eV, 133% of their mean size (0.12 eV without RPBE)", "signs": "agree"}, "clean": {"rev-vdW-DF2": 0.04, "r²SCAN+rVV10": 0.05, "optB88-vdW": 0.08, "RPBE": 1.09}}, "rise_from_the_clean_face_eV": {"rev-vdW-DF2": 0.64, "r²SCAN+rVV10": 0.53, "optB88-vdW": 0.62, "RPBE": 0.76, "range": "0.23 eV, 36% of their mean size (0.11 eV without RPBE)", "signs": "agree"}, "in_rev-vdW-DF2": {"bonded": "N to 2 Ru; N to 1 Ru", "bonded_on_the_clean_face": "N to 2 Ru; N to 1 Ru", "bonds_to_the_slab_Å": {"N1–Ru(s)": [2.09, 2.09], "N3–Ru(s)": [2.17]}, "own_bonds_Å": {"N1–H2": 1.03, "N1–N3": 1.44, "N3–H4": 1.03, "N3–H5": 1.03}, "bader_charge_e": -0.11, "bader_charges_e": {"N1": -0.65, "H2": 0.4, "N3": -0.68, "H4": 0.41, "H5": 0.41}, "work_function_eV": {"the_layer_alone": 6.48, "with_it": 5.28}, "wavenumbers_cm-1": "212 228 386 409 532 665 731 922 1048 1198 1301 1565 3265 3302 3357", "to_the_nearest_spectators_Å": ["H5–O(l) 2.74", "H4–O(l) 2.74", "N1–O(l) 2.89"], "structure_Å": "N1 0.00 0.00 1.60; H2 0.00 0.62 2.43; N3 0.00 -1.40 1.94; H4 0.85 -1.67 2.46; H5 -0.85 -1.67 2.46; Ru(s) -1.27 0.37 -0.01; Ru(s) 1.27 0.37 -0.02; Ru(s) 0.00 -1.93 -0.16; O(l) -2.57 -3.41 1.24; O(l) 2.57 -3.42 1.24; O(l) -2.63 1.15 1.20"}, "run_times": ["a search for a fragment's layers with the learned potential PET-MAD (82 atoms): 707 s on 16 vCPUs (AMD EPYC).", "anneals by molecular dynamics, and relaxations with a learned potential, and not DFT (76 atoms): 113 s on one shared H100.", "relaxations with a learned potential, and not DFT, 2 runs (76 to 81 atoms): 1 s each on one shared H100.", "rev-vdW-DF2 relaxation of a slab in our DFT code, 8 runs (76 to 81 atoms): 34 to 216 s each on 16 vCPUs (AMD EPYC, Intel Xeon).", "rev-vdW-DF2 single point on a slab in our DFT code, with a search for lower electronic states, 3 runs (76 to 81 atoms): 17 to 767 s each on 16 vCPUs (AMD EPYC, Intel Xeon).", "a search for a fragment's poses with the learned potential PET-MAD (69 atoms): 149 s on 16 vCPUs (AMD EPYC).", "a search for a fragment's poses among spectators with the learned potential PET-MAD (81 atoms): 150 s on 16 vCPUs (Intel Xeon).", "r²SCAN+rVV10 single point on a slab in our DFT code, with a search for lower electronic states, 2 runs (76 to 81 atoms): 132 to 143 s each on 16 vCPUs (AMD EPYC).", "optB88-vdW single point on a slab in our DFT code, with a search for lower electronic states, 2 runs (76 to 81 atoms): 44 to 166 s each on 16 vCPUs (AMD EPYC, Intel Xeon).", "RPBE single point on a slab in our DFT code, with a search for lower electronic states, 2 runs (76 to 81 atoms): 33 to 59 s each on 16 vCPUs (AMD EPYC, Intel Xeon).", "rev-vdW-DF2 force constants of an adsorbate by finite differences in our DFT code (81 atoms): 964 s on 16 vCPUs (Intel Xeon)."]}